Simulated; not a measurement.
{"formula": "KMoO3(IO3)", "space_group": "P2_1/c", "property": "core-level shift in X-ray photoemission", "of": {"line": "K 2p", "reference": "potassium, in space group 229"}, "method": {"name": "r²SCAN without spin–orbit coupling, with a core electron taken out of one atom in a supercell of 72 atoms, and the valence electrons relaxed (ΔSCF). Our own script subtracts the reference crystal's result", "program": "VASP 6.6.1, with our DFT code and pydefect 0.10.1 for a charged supercell's images", "known_error": "In our tests on 16 lines of oxides with a gap, 11 shifts were 0.4 to 1.5 eV above the measured ones, by 1.1 on average, and the others, which were Ti's and those of the narrow-gap Bi₂O₂Se, were up to 0.8 below them."}, "notes": ["The hole leaves the supercell charged. The screening part includes a correction of +0.55 eV for its periodic images, with the electrons' permittivity of 3.0 to 4.1 that our DFT code gives in r²SCAN.", "Counted from the valence band's top, as the known error's measurements of such crystals are too, a shift tells as much of that top as of the atom's charge. Counted from the Fermi level, as most spectra are, the line would lie higher by up to that top's real distance from the conduction band. The top is r²SCAN's, whose error differs between kinds of state, so a small shift between two crystals with unlike tops may be the functional's.", "A positive shift is a higher binding energy than the reference's. The initial-state part is from the level's depth in the ground state, and the screening part is positive where the hole is screened less well than in the reference. Satellites, vibrations and surfaces are left out.", "The level's depth is from the crystal's own cell, and the screening part from two runs of the supercell with the same settings, with the hole and without. There the hole's atom is a species of its own, and the others may have softer PAW files.", "The reference was calculated at its measured structure.", "The remaining notes are on the crystal's structure and ground state.", "In a wide-gap oxide of Ti, V, Nb, Ta, Mo or W, the gap in r²SCAN is typically 0 to 15% below the measured edge of absorption, by our tests."], "structure": {"cell": {"a": 7.536, "b": 7.497, "c": 10.77, "beta": 112.26}, "sites": [["K", "4e", 0.0847, 0.2302, 0.4259], ["Mo", "4e", 0.4889, 0.4984, 0.2199], ["I", "4e", 0.3092, 0.6756, 0.4552], ["O", "4e", 0.0651, 0.7145, 0.3519], ["O", "4e", 0.2703, 0.5473, 0.589], ["O", "4e", 0.268, 0.5693, 0.1011], ["O", "4e", 0.3487, 0.0259, 0.8678], ["O", "4e", 0.3555, 0.0505, 0.3566], ["O", "4e", 0.4717, 0.2421, 0.6981]], "relaxed_in": "r²SCAN", "starting_structure": "a calculated one from the Materials Project"}, "values": {"binding_energy_from_the_valence_band_top_eV": 290.53, "binding_energy_shift_eV": -4.07, "initial_state_part_eV": -5.68, "screening_part_eV": 1.61, "counted_from": "the valence band's top", "reference_counted_from": "the Fermi level"}, "ground_state": {"method": "r²SCAN", "program": "our DFT code", "energy_above_hull_meV_per_atom": 0, "magnetic_order": "none"}, "run_times": {"this_property": ["Our DFT code, r²SCAN DFPT permittivity and Born charges with their ground state (36 atoms, 3×3×3 k-mesh, further k-points of its own for the field's response): 66 s on 16 vCPUs (AMD EPYC).", "pydefect, image-charge correction: 2 s on 4 vCPUs (AMD EPYC).", "Its runs, timed or not, include those on its reference."]}}